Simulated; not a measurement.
{"formula": "Sr3MoO6", "space_group": "P2_1/c", "property": "surface energy and band edges", "of": {"face": "(1 0 -1)", "termination": "O, with O at 0.38 Å, O at 0.74 Å and Sr at 1.25 Å beneath it as cut"}, "method": {"name": "r²SCAN on a slab, with HSE06 for the band edges that are marked so", "program": "dft", "known_error": "In our tests on ten faces, ionisation energies were on average 0.4 eV off in HSE06 and 0.8 in r²SCAN, and up to 1.1 and 1.7 too low (MgO), and seven faces' affinities 0.3 and 0.4 eV off on average, and up to 0.9 and 1.2; the surface energy is untested."}, "notes": ["The band edges are the crystal's own, and leave out the face's states in the gap.", "The cut breaks 15.8 Sr–O (2.48 to 2.83 Å) and 4.0 Mo–O (1.92 Å) bonds per nm², for the two new faces together.", "The slab is bare and stoichiometric. A learned potential (PET-OMat) chose its cut and starting positions, from which r²SCAN relaxed it, with its middle held. A reconstruction may have been missed.", "The remaining notes are on the crystal's structure and ground state.", "The gap in r²SCAN is typically 20 to 30% too narrow, by our tests."], "caution": "Some of these results are doubtful; see the notes after them.", "values": {"surface_energy_J_per_m2": 0.89, "ionisation_energy_eV": 5.87, "electron_affinity_eV": 3.17, "ionisation_energy_hse06_eV": 6.61, "electron_affinity_hse06_eV": 2.92, "gap_at_face_eV": 1.85, "filled_surface_states_above_valence_top_eV": 0.84, "tensile_surface_stress_averaged_over_directions_N_per_m": 1.8, "outer_atoms_move_out_from_slab_middle_A": {"O": -0.32}}, "structure": {"cell": {"a": 5.809, "b": 6.07, "c": 10.154, "beta": 124.84}, "sites": [["Sr", "2a", 0, 0, 0], ["Sr", "4e", 0.2598, 0.0532, 0.7453], ["Mo", "2d", 0.5, 0, 0.5], ["O", "4e", 0.1805, 0.0465, 0.2828], ["O", "4e", 0.2752, 0.6727, 0.0449], ["O", "4e", 0.3989, 0.2369, 0.0646]], "relaxed_in": "r²SCAN", "starting_structure": "a calculated one from the Alexandria database", "slab": {"atoms": 60, "thickness_A": 17.4, "surface_cell": {"a": 6.07, "b": 8.33, "gamma": 90.0}}}, "ground_state": {"method": "r²SCAN", "program": "dft", "energy_above_hull_meV_per_atom": 13, "magnetic_order": "none"}, "notes_on_the_results": {"notes": ["The surface stress isn't converged with thickness: a thinner slab gives 2.4 N/m.", "The remaining notes are on the crystal's structure and ground state.", "The crystal lies 13 meV per atom above another structure of this formula, one built by analogy with a form of Sr₃WO₆, in space group P1."]}, "run_times": {"this_property": ["The learned potential PET-OMat, first guess at the structure, which DFT may not use (20 atoms): 10 s on 4 vCPUs (Intel Xeon).", "The learned potential PET-OMat, screening and relaxations of candidate slabs, 4 runs (at most 128 atoms): from 1.8 min (1 face) to 11 min (14 faces) on 16 vCPUs, summing to 18 min.", "r²SCAN relaxation in a fixed cell, 6 runs (cell with vacuum): from 28 s (40 atoms, 6 k-points, 8 steps) to 53 s (60 atoms, 9 k-points, 8 steps) on 16 vCPUs (AMD EPYC), summing to 3.9 min.", "r²SCAN single point, 7 runs (cell with vacuum): from 26 s (40 atoms, 12 k-points) to 69 s (60 atoms, 16 k-points) on 16 vCPUs (AMD EPYC), summing to 4.9 min.", "r²SCAN single point, 6 runs: from 14 s (20 atoms, 48 k-points) to 43 s (40 atoms, 6 k-points, cell with vacuum) on 4 vCPUs (AMD EPYC), summing to 2.6 min.", "r²SCAN single point with band energies, 3 runs (60 atoms, cell with vacuum): from 68 s (12 k-points, bands at 16 k-points) to 1.8 min (16 k-points, bands at 29 k-points) on 16 vCPUs (AMD EPYC), summing to 4.6 min.", "r²SCAN single point with band energies, 2 runs (20 atoms, bands at 1 k-point): 10 s (36 k-points) and 11 s (24 k-points) on 4 vCPUs (AMD EPYC).", "HSE06 single point with band energies (20 atoms, 36 k-points, bands at 5 k-points): 32 s on 16 vCPUs (AMD EPYC).", "HSE06 single point, 3 runs (40 atoms, cell with vacuum): from 5.6 min to 12 min (both of those: 6 k-points) on 16 vCPUs (AMD EPYC), summing to 30 min.", "Together these used 17 vCPU-hours.", "These runs were for 3 cuts of its faces together."]}}